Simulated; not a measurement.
{"property": "migration barrier of a dopant or an impurity", "host": "HfZrO4", "host_structure": "ordered ferroelectric", "guest": "Fe", "defect": "interstitial Fe", "charge": 0, "unpaired_electrons": 2, "choice_of_charge": "A rough first look in r²SCAN tried the charges +3, +2, +1 and 0. This one was taken as the lowest of those over part of the gap. It needn't be the stable one at a given Fermi level.", "definition": "The highest point of the lowest path that was found on which the guest can travel without end in at least one direction, counted from the defect's lowest form (a form is a relaxed local minimum), at a fixed charge and spin. As for diffusion in equilibrium, the path needn't pass through that form, though a guest that starts there has to get out of it first. The guest may take a host atom's site while that atom stays beside it (within 3.3 Å for the lowest form, unless the path has a lower one, and about 4.7 Å on the way, or 0.3 Å more in the larger cell). It leaves out the energy to form the defect, and any trapping at others.", "method": "Plane-wave PAW DFT in our DFT code, on the host's r²SCAN lattice, with the supercell fixed and all atoms free. Forms were relaxed from many starts and joined by climbing-image elastic bands, in r²SCAN at 420 eV, in 96 sites with one mean-value k-point. The search then went on from its low forms and hops in 240 sites with the Γ point. In all it took 294 relaxations and 208 bands in r²SCAN. r²SCAN's barrier is from single points on the deciding structures, at 520 eV with one mean-value k-point. HSE06's adds to each of those the change from r²SCAN to HSE06 in the 96-site cell, where both relaxed the forms and the bands. HSE06 had no search of its own. The number of unpaired electrons was held, and a path on which it changes could be lower. There is no zero-point, thermal, spin–orbit or added dispersion term.", "known_errors": "Against measured barriers of interstitials, r²SCAN missed 13 in covalent semiconductors, mostly silicon, by 0.11 eV on average (at worst 0.75 too low); 5 of H, Li and He in TiO₂, SnO₂ and In₂O₃ by 0.42 eV on average (at worst 1.15 too low); and 10 loosely measured ones, most in nitrides, by 0.43 eV on average (at worst 1.15 too low). HSE06 did about as well. None was of a halogen or in HfO₂, ZrO₂ or Al₂O₃, and a measured barrier can include trapping or be along a harder direction. The search can miss a lower form or path. A second one, with other random starts and twice the effort, moved 3 of 97 barriers by over 0.1 eV. VASP, on the same structures, came within 0.02 eV of 18 r²SCAN barriers of closed-shell defects in hosts with a gap, on average, and 0.11 at worst.", "migration_barrier_eV": {"r2SCAN": 1.71, "HSE06": 1.73}, "r2SCAN_barrier_is_for_travel": "along [1 0 0]", "directions": {"about": "These are r²SCAN's as relaxed, and those by extent count from form A. Directions and planes are in the conventional cell, and stand for their equivalents, which together may span more dimensions than one path does. All but the lowest had a lighter search, and so are upper bounds.", "r2SCAN_barriers_by_extent_of_travel_eV": {"along [1 0 0]": 1.71, "within the (0 1 0) plane": 1.89, "in all three dimensions": 2.97}}, "path": {"about": "Structures and energies here are r²SCAN's as relaxed, before the final single points, and energies count from form A. A letter stands for all of a form's copies by symmetry, and a hop may be taken either way. Up to five of the lowest forms are listed, with those on the path. Other atoms than those named may lie well off their sites.", "forms": {"A": {"r2SCAN_energy_eV": 0.0, "is": "Fe between the sites. Nearest to the guest are 5 O at 1.94 to 2.16 Å and 1 Zr at 2.41 Å."}, "B": {"r2SCAN_energy_eV": 0.15, "is": "Fe between the sites. Nearest to the guest are 5 O at 1.95 to 2.13 Å."}, "C": {"r2SCAN_energy_eV": 0.89, "is": "Fe between the sites. Nearest to the guest are 5 O at 1.96 to 2.18 Å."}, "D": {"r2SCAN_energy_eV": 1.04, "is": "Fe between the sites. Nearest to the guest are 5 O at 2.00 to 2.25 Å and 1 Zr at 2.36 Å."}, "E": {"r2SCAN_energy_eV": 1.05, "is": "Fe between the sites. Nearest to the guest are 5 O at 1.98 to 2.27 Å and 1 Hf at 2.42 Å."}}, "hops": [{"hop": 1, "between": ["A", "B"], "largest_moves": "Fe by 2.9 Å", "r2SCAN_energies_along_it_eV": [0.0, 0.45, 1.38, 1.71, 1.5, 0.83, 0.37, 0.15], "is_the_highest": true, "its_moments_or_occupations_change_on_the_way": true}, {"hop": 2, "between": ["A", "B"], "largest_moves": "Fe by 3.0 Å", "r2SCAN_energies_along_it_eV": [0.0, 0.19, 0.79, 1.41, 1.66, 1.15, 0.49, 0.15]}], "a_sequence_of_hops_that_repeats": [1, 2], "at_the_highest_saddle": "Nearest to the guest are 4 O at 1.90 to 2.23 Å and 1 Zr at 2.31 Å."}, "other_spins_with_energies_over_this_lowest_form": [{"unpaired_electrons": 0, "is_a_closed_shell": true, "lowest_form_eV": {"r2SCAN": 0.03, "HSE06": 0.18}, "top_of_its_path_eV": {"r2SCAN": 2.78, "HSE06": 2.84}}], "r2SCAN_as_relaxed_by_sites_in_the_supercell_eV": {"96": 1.68, "240": 1.71, "96, for the larger cell's form and saddle": 1.68}, "structures": {"about": "The cells are the host's r²SCAN ones. The atoms are those within 4.5 Å of the guest, in Å from it, as r²SCAN relaxed them. The saddle needn't lie beside the lowest form.", "space_group": "Pc (7)", "conventional_cell_ang": [[5.079, 0.0, 0.0], [0.0, 5.051, 0.0], [-0.016, 0.0, 5.266]], "supercell_ang": [[10.173, -10.103, -5.266], [-10.173, -10.103, 5.266], [-5.046, -10.103, -10.531]], "lowest_form": ["Fe 0.00 0.00 0.00", "O -1.12 0.70 1.41", "O 1.08 -1.46 -0.86", "O -0.89 1.29 -1.35", "O 1.68 1.27 -0.13", "O -1.50 -1.44 -0.59", "Zr -0.16 -0.45 -2.37", "Zr -0.19 2.39 0.48", "Hf 2.41 -0.45 0.82", "O 1.08 -1.82 1.83", "Zr -0.19 -2.84 0.44", "Hf -2.81 -0.45 0.81", "O 1.62 0.59 2.53", "O -1.49 -1.77 2.03", "Zr -0.21 -0.43 3.09", "O 1.66 0.59 -2.80", "O -3.48 1.23 -0.14", "Hf 2.34 2.28 -1.87", "O 1.08 3.67 -0.80", "O 1.10 3.28 1.86", "O 3.62 -1.43 -0.61", "Hf -2.73 2.25 -1.85", "O -1.50 3.67 -0.63", "O -1.48 -1.84 -3.30", "O 1.12 -1.82 -3.51", "Hf 2.36 -2.79 -1.88", "O -0.93 -3.78 -1.35", "O 1.63 -3.82 -0.14", "O -1.49 3.32 2.06", "O -0.96 0.59 -4.04", "O -0.94 1.27 3.94", "Hf -2.74 -2.78 -1.86", "O -4.02 -1.43 -0.81", "O -3.54 0.59 2.52", "O 4.19 0.57 1.31", "O -3.44 0.58 -2.77"], "highest_saddle": ["Fe 0.00 0.00 0.00", "O 0.86 1.40 0.96", "O -0.24 -1.88 -0.28", "O 0.58 0.41 -1.93", "O -1.89 1.07 -0.52", "Zr -1.51 -0.72 -1.60", "Hf 1.44 -0.52 1.88", "Hf 1.28 2.14 -1.02", "Zr -1.27 2.12 1.31", "O 2.40 -1.59 0.25", "O -2.00 0.37 2.10", "O -2.66 -1.63 0.16", "O 0.02 -1.97 2.63", "O 3.10 1.12 -0.53", "O -0.07 -1.94 -2.77", "Hf 1.24 -3.02 -1.08", "Zr -1.29 -2.97 1.23", "O -0.03 3.50 0.02", "O 0.51 0.44 3.43", "O -2.09 0.36 -3.26", "O 3.26 0.38 2.17", "Hf 1.24 -0.62 -3.71", "O 2.47 -1.98 -2.43", "Zr 3.74 -0.61 -1.37", "O -0.02 3.08 -2.63", "O 0.52 -4.01 0.69", "O -0.05 3.12 2.71", "Zr -1.32 -0.63 3.89", "Hf -3.85 -0.63 1.58", "O -2.69 -2.16 -2.55", "O -2.57 3.43 0.21", "O -2.57 -1.99 2.82", "O 2.53 3.54 0.17", "O 2.56 -1.98 2.93", "O 3.08 0.36 -3.17", "Hf -3.80 2.05 -1.03"]}, "warnings_in_any_run_including_those_set_aside": {"cutoff_below_recommended": "The cutoff of 420 eV is below the recommended 500 eV.", "changed_orbitals": "An atom's p, d or f electrons moved to other orbitals or atoms between two SCF runs.", "changed_spin": "The magnetic moment of an atom or the cell changed by 0.8 Bohr magnetons between two SCF runs.", "neb_electronic_states": "The barrier may be based on energies from two different electronic states.", "barrier_in_doubt": "The path is highest at an end point, so it has no barrier, to the accuracy of force_tolerance.", "neb_end_point": "The first end point is at least 1.211 eV higher than another geometry on the same side of the energy maximum, so the barrier from this end point is underestimated.", "lost_moment": "An atom or the cell lost its initial magnetic moment."}, "run_times": ["a first look at one charge, with several r²SCAN relaxations side by side, in our DFT code (97 atoms): 916 s on 16 vCPUs (AMD EPYC).", "a stretch of the search, which is many r²SCAN relaxations and elastic bands, in our DFT code, 18 runs (97 to 241 atoms): 1,713 to 8,703 s each on 16 vCPUs (AMD EPYC, Intel Xeon).", "r²SCAN single point, in our DFT code, 6 runs (97 atoms): 17 to 41 s each on 16 vCPUs (AMD EPYC).", "r²SCAN single point, at the higher cutoff and on the finer mesh, in our DFT code, 9 runs (241 atoms): 105 to 327 s each on 16 vCPUs (AMD EPYC).", "relaxations in r²SCAN and then in HSE06, in our DFT code, 4 runs (97 atoms): 124 to 681 s each on 16 vCPUs (AMD EPYC).", "elastic bands in r²SCAN and then in HSE06, with their ends' relaxations, in our DFT code, 5 runs (97 atoms): 1,356 to 2,240 s each on 16 vCPUs (AMD EPYC).", "elastic bands in r²SCAN and then in HSE06, with their ends' relaxations, in our DFT code, 3 runs (97 atoms): 2,088 to 2,940 s each on 32 vCPUs (AMD EPYC).", "HSE06 single point, in our DFT code, 2 runs (97 atoms): 128 to 265 s each on 16 vCPUs (AMD EPYC).", "r²SCAN single points that test a closed shell against spin-polarised states, in our DFT code (241 atoms): 670 s on 16 vCPUs (AMD EPYC).", "r²SCAN and HSE06 single points that test a closed shell against spin-polarised states, in our DFT code, 2 runs (97 atoms): 810 to 1,190 s each on 16 vCPUs (AMD EPYC)."]}